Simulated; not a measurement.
{"formula": "NbPd2Pt", "space_group": "I4/mmm", "property": "electric field gradients and quadrupole couplings", "method": {"name": "r²SCAN", "program": "our DFT code", "known_error": "These runs use's own PAW data, which differ from the ground state's."}, "notes": ["The gradients are for atoms at rest. Vzz is the tensor's principal value of largest size. A coupling is the size of eQVzz/h, for the isotope's tabulated quadrupole moment Q (Stone, IAEA, INDC(NDS)-0833, 2021).", "Spin–orbit coupling is left out, which can move the gradients at and beside Pt. In our tests it moved some heavy elements' by next to nothing, and Bi's in Bi₂Se₃ by over half.", "We haven't compared a gradient at Pt with measurement, so the known error doesn't cover it."], "caution": "Some of these results are doubtful; see the notes after them.", "structure": {"cell": {"a": 3.89, "c": 8.147}, "sites": [["Nb", "2a", 0, 0, 0], ["Pd", "4d", 0, 0.5, 0.25], ["Pt", "2b", 0, 0, 0.5]], "relaxed_in": "r²SCAN", "starting_structure": "a calculated one from the Alexandria database"}, "values": {"sites": {"Nb": {"Vzz_1e21_V_per_m2": -0.42, "asymmetry": 0.0, "isotope": "93Nb", "quadrupole_coupling_size_MHz": 3.29, "highest_NQR_line_MHz": 0.548}, "Pd": {"Vzz_1e21_V_per_m2": 1.51, "asymmetry": 0.0, "isotope": "105Pd", "quadrupole_coupling_size_MHz": 24.2, "highest_NQR_line_MHz": 7.25}, "Pt": {"Vzz_1e21_V_per_m2": -23.2, "asymmetry": 0.0, "Vzz_axis": "along c"}}}, "ground_state": {"method": "r²SCAN", "program": "our DFT code", "energy_above_hull_meV_per_atom": 18, "magnetic_order": "none"}, "notes_on_the_results": {"notes": ["By Löwdin's projections in our DFT code, Pt's d orbitals hold 8.97 electrons, and dxy + dx²−y² − (dxz + dyz)/2 − dz² is −0.13, with z along the axis of Vzz. These counts move charge from anions to cations, so they compare only between sites with like neighbours, and to about 0.03 electron. A positive imbalance makes Vzz more positive, but uneven p orbitals, which aren't counted, often outweigh it.", "The gradient at Pd and Pt is what is left of large parts that cancel. In our repeats of gradients over 0.3 × 10²¹ V/m² that passed our other checks, our DFT code's and VASP's sizes differed by over a quarter at 3 of 36 sites of Pd.", "At Nb and Pd, a coarser mesh of k-points may change the gradient by up to a quarter, or by 0.04 × 10²¹ V/m² where it is small.", "The remaining notes are on the crystal's structure and ground state.", "Another structure of this formula, one from OQMD in space group Pmmn, lies 12 meV per atom below the crystal."]}, "run_times": {"this_property": ["Our DFT code, r²SCAN single point with electric field gradients (4 atoms, 16,000 k-points): 66 s on 4 vCPUs (Intel Xeon).", "Our DFT code, r²SCAN single point with electric field gradients on a coarser k-mesh as a check (4 atoms, 6,615 k-points): 33 s on 4 vCPUs (Intel Xeon).", "Our DFT code, r²SCAN single point (4 atoms, 3,456 k-points): 29 s on 4 vCPUs (Intel Xeon).", "Together these used 8.5 vCPU-minutes."]}}